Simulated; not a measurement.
{"material": "an amorphous solid of 15.0% As, 10.0% Si, 75.0% Te by atoms", "nominal_atomic_percent": {"As": 15.0, "Si": 10.0, "Te": 75.0}, "how_its_cells_were_made": "A learned potential (a NEP) cooled 6 melts of about 100 atoms (starting temperature 1200 K) at 0.7 K/ps, under 0.3 GPa, and another, PET-MAD, annealed them. VASP, in r²SCAN+rVV10 without spin, then relaxed each glass's atoms and volume at 0 K. The melts were cooled under a load, which was chosen to bring six trial glasses near their measured densities. So fast a quench leaves more disorder than a real glass has, and the composition may really crystallise or unmix.", "cell": "Number 6 of 6. One cell's values scatter about the glass's.", "atoms_in_the_cell": {"As": 16, "Si": 10, "Te": 77}, "structure": {"method": "A learned potential's quench, last relaxed in r²SCAN+rVV10 by our DFT code.", "cubic_cell_side_angstrom": 15.334, "positions_angstrom": {"As": [[2.88, 2.89, 1.28], [1.05, 14.76, 8.18], [0.98, 11.56, 2.86], [4.51, 12.3, 12.42], [12.09, 3.83, 14.71], [1.79, 0.47, 14.03], [4.26, 10.93, 10.36], [3.84, 13.45, 1.03], [5.04, 5.43, 3.6], [11.2, 15.04, 3.55], [14.44, 3.12, 12.62], [0.27, 15.26, 10.53], [11.85, 2.08, 1.15], [6.78, 7.75, 8.04], [2.49, 15.28, 11.69], [6.96, 11.79, 7.81]], "Si": [[6.65, 10.83, 9.99], [8.7, 8.32, 6.78], [1.86, 13.58, 14.97], [6.91, 5.37, 8.0], [10.91, 3.39, 2.92], [8.94, 14.68, 2.86], [3.44, 11.9, 6.82], [5.2, 10.39, 13.69], [1.49, 1.75, 4.95], [2.88, 4.69, 2.82]], "Te": [[14.51, 0.75, 13.79], [13.93, 15.31, 7.38], [10.69, 6.79, 7.15], [2.29, 1.62, 7.35], [13.06, 3.93, 7.08], [5.97, 2.17, 12.31], [11.12, 13.83, 14.94], [10.4, 1.43, 9.31], [0.44, 6.55, 12.67], [1.69, 6.68, 1.79], [12.98, 6.8, 12.95], [15.23, 9.35, 15.24], [9.03, 6.77, 13.77], [0.88, 4.24, 14.15], [4.76, 5.97, 14.61], [10.72, 13.28, 5.44], [8.08, 14.81, 9.49], [11.09, 0.79, 13.18], [14.61, 7.49, 5.47], [6.43, 4.94, 11.88], [5.21, 10.13, 6.65], [4.03, 13.17, 8.92], [5.72, 3.26, 4.89], [2.89, 2.48, 11.04], [7.54, 15.24, 4.92], [12.43, 11.76, 3.9], [13.12, 12.49, 8.75], [13.14, 8.22, 9.51], [11.81, 14.83, 10.78], [3.42, 13.47, 4.82], [7.73, 10.2, 13.54], [3.33, 1.13, 3.24], [4.03, 6.3, 10.26], [0.26, 3.02, 10.21], [4.66, 10.98, 0.79], [12.38, 3.55, 9.71], [1.98, 11.8, 13.15], [10.37, 1.84, 4.87], [3.8, 6.98, 5.37], [9.63, 4.09, 13.68], [10.89, 11.28, 1.52], [8.03, 8.46, 4.3], [0.3, 9.03, 10.59], [0.08, 12.55, 5.15], [15.26, 13.4, 1.27], [14.47, 0.79, 4.65], [2.07, 8.0, 8.75], [11.85, 10.48, 10.4], [8.45, 1.03, 1.0], [12.94, 4.81, 3.5], [14.49, 9.62, 2.52], [13.18, 10.08, 13.46], [8.38, 12.26, 2.25], [8.92, 4.75, 2.22], [12.18, 8.81, 5.78], [7.99, 4.58, 5.87], [7.62, 14.54, 14.42], [7.02, 7.16, 0.32], [1.22, 4.23, 4.65], [5.94, 1.15, 9.72], [13.17, 12.93, 13.14], [7.61, 8.51, 10.42], [7.93, 12.33, 11.64], [10.02, 7.2, 2.9], [4.96, 15.13, 14.64], [14.27, 2.76, 2.09], [4.49, 4.63, 8.0], [3.83, 8.44, 12.94], [1.29, 10.56, 6.69], [8.33, 4.47, 9.86], [6.11, 12.91, 4.4], [9.35, 10.66, 7.47], [12.77, 6.21, 0.33], [14.99, 5.93, 7.77], [3.47, 8.45, 3.03], [0.0, 12.56, 10.63], [5.35, 3.36, 0.55]]}}, "density": {"method": "The volume that VASP's r²SCAN+rVV10 gave after the learned potential's quench.", "known_error": "It was about 4% under the measured density in 32 chalcogenide glasses and films.", "g_per_cm3": 5.21}, "thermal_conductivity": {"method": "Calculated by the harmonic theory of Allen and Feldman, in r²SCAN+rVV10 without spin, by our plane-wave PAW DFT code. That relaxed the cell's atoms again at its volume, to 0.003 eV/Å, and found its force constants by perturbation theory, at 300 eV and Γ. They were interpolated to 4×4×4 wavevectors. The long-ranged forces of the Born charges are left out in this cell, where the filled and empty levels at that k-point, which may be a defect's, lie within 0.5 eV, and the levels there are smeared by 0.05 eV. A mode's diffusivity sums its couplings to the others by the heat flux, and we gave that sum's delta function a Gaussian's standard deviation of 0.27 meV, which is four spacings of the lower half of the modes. The modes have Bose–Einstein statistics, and the structure is frozen at every temperature. Anharmonicity, the long free paths of sound waves, any electrons' heat and a film's interfaces are left out.", "known_error": "It usually reads low, and it failed its check on changes. For about 35 chalcogenide glasses and films at room temperature, it gave a median of about 0.75 of the measured value, and 0.6 to 1.15 for eight in ten. Most bulk selenides read about 0.7, as did Ge₂Sb₂Te₅, the best-measured film, while one laboratory's films and two Te-rich glasses mostly read high. It followed the changes among bulk Ge–Ga–Se glasses, but among like tellurides it did worse than assuming none. Other temperatures are unchecked, and many such glasses soften or crystallise below 600 K.", "at_300_k_w_per_m_k": 0.119, "along_x_y_and_z_at_300_k_w_per_m_k": [0.109, 0.127, 0.12], "by_temperature_w_per_m_k": {"100 K": 0.113, "150 K": 0.116, "200 K": 0.118, "250 K": 0.118, "300 K": 0.119, "400 K": 0.119, "500 K": 0.119, "600 K": 0.119}}, "run_times": ["r²SCAN+rVV10 relaxation, perturbation theory and Allen–Feldman sums in our DFT code (103 atoms): 3,115 s on 16 vCPUs (AMD EPYC)."]}